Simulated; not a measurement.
{"formula": "Na2Cu3Ge4O12", "space_group": "P-1", "property": "electric field gradients and quadrupole couplings", "method": {"name": "r²SCAN+U (U = 3 eV on Cu)", "program": "dft", "known_error": "In our tests on 74 crystals, none a known magnet or with a U, 83 quadrupole couplings lay typically 10% from the measured ones, but small ones can be far off, and in four salts with nearly degenerate d orbitals Fe's Mössbauer splittings were mostly 1.6 to 3 times too large."}, "notes": ["The gradients are for atoms at rest. Vzz is the tensor's principal value of largest size. A coupling is the size of eQVzz/h, for the isotope's tabulated quadrupole moment Q (Stone, IAEA, INDC(NDS)-0833, 2021). A site's number counts its element's sites in the structure's order.", "The gradients are those of the magnetic state, whose order, uneven filling of the orbitals or slight distortion can give a site a gradient or an asymmetry that the structure's symmetry forbids. Where it makes a site's atoms differ, the largest is given. An NQR line leaves out the hyperfine field of that order, which would split it.", "The remaining notes are on the crystal's structure and ground state.", "In our tests on ten oxides and oxychlorides of divalent Cu, the gap in r²SCAN with a U missed measured ones by 0.4 eV on average, and was from 1.0 too narrow to 0.4 too wide.", "r²SCAN+U can choose the wrong magnetic order, or give one to a crystal that really has none."], "caution": "Some of these results are doubtful; see the notes after them.", "values": {"sites": {"Na": {"Vzz_1e21_V_per_m2": -0.86, "asymmetry": 0.86, "isotope": "23Na", "quadrupole_coupling_size_MHz": 2.16, "highest_NQR_line_MHz": 1.2}, "Cu1": {"Vzz_1e21_V_per_m2": -14.1, "asymmetry": 0.19, "Vzz_axis": "at 88° to its shortest bond (to O)", "isotope": "63Cu", "quadrupole_coupling_size_MHz": 75.2, "highest_NQR_line_MHz": 37.8}, "Cu2": {"Vzz_1e21_V_per_m2": -11.9, "asymmetry": 0.06, "Vzz_axis": "at 90° to its shortest bond (to O)", "isotope": "63Cu", "quadrupole_coupling_size_MHz": 63.6, "highest_NQR_line_MHz": 31.8}, "Ge1": {"Vzz_1e21_V_per_m2": -10.9, "asymmetry": 0.44, "isotope": "73Ge", "quadrupole_coupling_size_MHz": 51.9, "highest_NQR_line_MHz": 8.51}, "Ge2": {"Vzz_1e21_V_per_m2": -5.5, "asymmetry": 0.66, "isotope": "73Ge", "quadrupole_coupling_size_MHz": 26.1, "highest_NQR_line_MHz": 4.18}, "O1": {"Vzz_1e21_V_per_m2": 11.3, "asymmetry": 0.44, "isotope": "17O", "quadrupole_coupling_size_MHz": 6.97, "highest_NQR_line_MHz": 2.02}, "O2": {"Vzz_1e21_V_per_m2": -8.31, "asymmetry": 0.92, "isotope": "17O", "quadrupole_coupling_size_MHz": 5.15, "highest_NQR_line_MHz": 1.38}, "O3": {"Vzz_1e21_V_per_m2": 8.64, "asymmetry": 0.73, "isotope": "17O", "quadrupole_coupling_size_MHz": 5.35, "highest_NQR_line_MHz": 1.48}, "O4": {"Vzz_1e21_V_per_m2": 10.2, "asymmetry": 0.63, "isotope": "17O", "quadrupole_coupling_size_MHz": 6.29, "highest_NQR_line_MHz": 1.77}, "O5": {"Vzz_1e21_V_per_m2": 10.8, "asymmetry": 0.53, "isotope": "17O", "quadrupole_coupling_size_MHz": 6.68, "highest_NQR_line_MHz": 1.91}, "O6": {"Vzz_1e21_V_per_m2": 11.8, "asymmetry": 0.54, "isotope": "17O", "quadrupole_coupling_size_MHz": 7.3, "highest_NQR_line_MHz": 2.08}}}, "structure": {"cell": {"a": 5.491, "b": 6.208, "c": 7.685, "alpha": 87.6, "beta": 77.63, "gamma": 87.16}, "sites": [["Na", "2i", 0.0912, 0.245, 0.5908], ["Cu", "1a", 0, 0, 0], ["Cu", "2i", 0.4908, 0.8428, 0.177], ["Ge", "2i", 0.2442, 0.3975, 0.182], ["Ge", "2i", 0.3066, 0.7794, 0.6276], ["O", "2i", 0.0633, 0.5948, 0.6806], ["O", "2i", 0.2342, 0.9932, 0.7744], ["O", "2i", 0.2705, 0.1674, 0.055], ["O", "2i", 0.2764, 0.6549, 0.09], ["O", "2i", 0.2967, 0.8834, 0.4169], ["O", "2i", 0.4168, 0.3659, 0.355]], "relaxed_in": "r²SCAN+U (U = 3 eV on Cu)", "starting_structure": "a measured one from the Crystallography Open Database"}, "ground_state": {"method": "r²SCAN+U", "program": "dft", "energy_above_hull_meV_per_atom": 20, "magnetic_order": "ferrimagnetic", "kind_of_order_is_decided_in_this_method": false}, "notes_on_the_results": {"notes": ["By Löwdin's projections, Cu1's d orbitals hold 9.25 electrons, and dxy + dx²−y² − (dxz + dyz)/2 − dz² is −0.67, with z along the axis of Vzz; Cu2's d orbitals hold 9.25 electrons, and dxy + dx²−y² − (dxz + dyz)/2 − dz² is −0.66, with z along the axis of Vzz. These counts move charge from anions to cations, so they compare only between sites with like neighbours, and to about 0.03 electron. A positive imbalance makes Vzz more positive, but uneven p orbitals, which aren't counted, often outweigh it.", "Where the asymmetry is near 1, Vzz's sign and axis say little.", "The remaining notes are on the crystal's structure and ground state.", "The magnetic order is undecided, since the lowest states are too close to rank with confidence.", "The gap depends on the order: in r²SCAN+U and on the same k-points, another state, with opposed spins and no net moment, has a gap that is 0.14 eV wider.", "The electrons with a U may settle in several states, and this is the lowest that a search found in this cell."]}, "run_times": {"this_property": ["r²SCAN+U single point with electric field gradients (21 atoms, 160 k-points, spin-polarised): 50 s on 16 vCPUs (AMD EPYC).", "r²SCAN+U single point (21 atoms, 160 k-points, spin-polarised): 59 s on 16 vCPUs (AMD EPYC).", "Together these used 29 vCPU-minutes."]}}